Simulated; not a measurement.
{"formula": "Bi3InS6", "space_group": "R3m", "property": "Seebeck coefficient against doping and temperature", "of": {"carriers": "holes"}, "method": {"name": "Boltzmann equation at a constant relaxation time, on r²SCAN's bands with spin–orbit coupling and without rVV10", "program": "The DFT code and BoltzTraP2 26.3.1", "known_error": "In our tests on 18 doped crystals with gaps under 1 eV in r²SCAN, it missed 76 measured coefficients by 24 μV/K in the median, and nine in ten by under 100. Our checks add no k-points between the lines that a note describes, so a value can occasionally be off by several times what they show, above all where many bands cross near an edge, as in a supercell."}, "notes": ["The undoped values hang on the gap, and the coefficient above all on the assumption that electrons and holes have the same relaxation time. At 300 K they hold only for a perfect crystal, since a real one's defects can outnumber so few carriers.", "Each mass is that of one parabolic band with as many holes and the same conductivity or Seebeck coefficient. Those are of the holes alone, and count the undoped crystal's own among them.", "The values without an axis are for grains of all orientations side by side.", "While one sign of carrier conducts, the coefficient depends on how the relaxation time changes with energy, and not on its length. The second set of values has scattering in proportion to the density of states, which in doped crystals missed measurements by more, nearly always falling short, and sometimes had the wrong sign.", "Doping only moves the Fermi level in the static crystal's bands, which is crude at 10²¹ per cm³. Phonon drag and polarons are left out, and whether the crystal can be so doped or so heated isn't calculated.", "The remaining notes are on the crystal's structure and ground state.", "The ground state's two gaps alone don't show whether spin–orbit coupling has inverted the bands.", "Without spin–orbit coupling, the gap in r²SCAN+rVV10 of a compound of Pb, Bi or Po can be far wider than the real one, as it is in PbTe and Bi₂Te₃.", "With spin–orbit coupling a gap in r²SCAN+rVV10 is usually too narrow, unless the bands are inverted, so it needn't be nearer the real one than the gap without."], "caution": "Some of these results are doubtful; see the notes after them.", "structure": {"cell": {"a": 3.96, "c": 55.661}, "sites": [["Bi", "3a", 0, 0, 0], ["Bi", "3a", 0, 0, 0.1031], ["Bi", "3a", 0, 0, 0.5041], ["In", "3a", 0, 0, 0.6022], ["S", "3a", 0, 0, 0.197], ["S", "3a", 0, 0, 0.2993], ["S", "3a", 0, 0, 0.41], ["S", "3a", 0, 0, 0.6927], ["S", "3a", 0, 0, 0.8034], ["S", "3a", 0, 0, 0.915]], "relaxed_in": "r²SCAN+rVV10", "starting_structure": "a calculated one, made by putting other elements into a structure from the Materials Project or the Crystallography Open Database and relaxing it with the learned potential PET-OMat"}, "values": {"net_doping_per_cm3": [1e+18, 1e+19, 1e+20, 1e+21], "seebeck_coefficient_microvolt_per_K": {"300 K": [472, 277, 110, 72], "600 K": [526, 393, 214, 112], "900 K": [-128, 370, 296, 154]}, "seebeck_coefficient_with_scattering_by_density_of_states_microvolt_per_K": {"300 K": [416, 222, 60, -25], "600 K": [309, 308, 126, -2], "900 K": [-353, 18, 180, 37]}, "seebeck_coefficient_by_axis_microvolt_per_K": {"a": {"300 K": [491, 296, 128, 70], "600 K": [521, 411, 228, 111], "900 K": [-182, 351, 305, 155]}, "c": {"300 K": [442, 246, 65, 82], "600 K": [539, 347, 170, 115], "900 K": [497, 441, 264, 146]}}, "conductivity_over_relaxation_time_1e18_per_ohm_m_s": {"300 K": [0.032, 0.32, 2.8, 16], "600 K": [0.026, 0.24, 2.2, 14], "900 K": [0.14, 0.2, 1.7, 13]}, "conductivity_over_relaxation_time_by_axis_1e18_per_ohm_m_s": {"a": {"300 K": [0.029, 0.29, 3.0, 19], "600 K": [0.028, 0.26, 2.5, 17], "900 K": [0.19, 0.24, 2.0, 15]}, "c": {"300 K": [0.038, 0.37, 2.5, 8.5], "600 K": [0.021, 0.2, 1.6, 7.7], "900 K": [0.032, 0.13, 1.1, 7.0]}}, "undoped_seebeck_coefficient_microvolt_per_K": {"300 K": -477, "600 K": -282, "900 K": -216}, "undoped_seebeck_coefficient_with_scattering_by_density_of_states_microvolt_per_K": {"300 K": -838, "600 K": -499, "900 K": -359}, "undoped_seebeck_coefficient_by_axis_microvolt_per_K": {"a": {"300 K": -678, "600 K": -357, "900 K": -257}, "c": {"300 K": 826, "600 K": 555, "900 K": 475}}, "undoped_conductivity_over_relaxation_time_1e18_per_ohm_m_s": {"300 K": 1.5e-05, "600 K": 0.012, "900 K": 0.15}, "undoped_conductivity_over_relaxation_time_by_axis_1e18_per_ohm_m_s": {"a": {"300 K": 2e-05, "600 K": 0.017, "900 K": 0.22}, "c": {"300 K": 6.1e-06, "600 K": 0.0031, "900 K": 0.026}}, "undoped_carriers_of_each_sign_per_cm3": {"300 K": 130000000000000.0, "600 K": 1.3e+17, "900 K": 1.8e+18}, "fermi_level_below_the_valence_band_top_eV": {"300 K": [-0.08, -0.02, 0.08, 0.24], "600 K": [-0.22, -0.1, 0.03, 0.21], "900 K": [-0.34, -0.23, -0.05, 0.18]}, "conductivity_mass_in_electron_masses": {"300 K": [0.88, 0.89, 1.0, 1.8], "600 K": [1.2, 1.2, 1.3, 2.0], "900 K": [1.6, 1.6, 1.7, 2.3]}, "seebeck_mass_in_electron_masses": {"300 K": [0.84, 0.85, 0.87, 2.5], "600 K": [1.1, 1.1, 1.2, 2.1], "900 K": [1.5, 1.5, 1.5, 2.1]}, "highest_power_factor_over_relaxation_time_1e10_W_per_m_K2_s": {"300 K": 8.2, "600 K": 18, "900 K": 30}, "doping_at_that_power_factor_per_cm3": {"300 K": 1e+21, "600 K": 1e+21, "900 K": 1e+21}, "seebeck_coefficient_at_that_power_factor_microvolt_per_K": {"300 K": 72, "600 K": 112, "900 K": 154}, "with_a_coefficient_of_at_least_100_microvolt_per_K": {"highest_power_factor_over_relaxation_time_1e10_W_per_m_K2_s": {"300 K": 3.6}, "doping_at_that_power_factor_per_cm3": {"300 K": 6e+19}, "seebeck_coefficient_at_that_power_factor_microvolt_per_K": {"300 K": 146}}, "gap_of_these_bands_eV": 0.59}, "ground_state": {"method": "r²SCAN+rVV10", "program": "dft", "energy_above_hull_meV_per_atom": 42, "magnetic_order": "none"}, "notes_on_the_results": {"notes": ["The undoped crystal's own electrons and holes change the coefficient by 10 μV/K or more up to 10¹⁸ per cm³ at 600 K and up to 10¹⁹ at 900 K, and the second set's often at heavier doping and lower temperature too. Those values, of which some even have their sign reversed, hang on the gap, and on giving electrons and holes the same relaxation time. r²SCAN usually makes a gap too narrow. HSE06 gives these bands a gap of 0.81 eV.", "The bands have a gap of 0.59 eV, against a gap of 1.20 eV without spin–orbit coupling.", "The sums count the calculated bands' states within 1.2 eV of the band edges, with BoltzTraP2's limit on the Fermi function's argument (fd._FD_XMAX) set to 60. For the second set, our script finds the mean squared velocity at each energy in bins of 0.005 meV, on up to eight randomly shifted k-meshes.", "BoltzTraP2 interpolated the bands from 611 k-points that symmetry leaves distinct, and misses further points near the edges by about 2 meV. The crystal's lattice planes lie up to 18.6 Å apart, so each k-point near a band edge was put on a line of 16 across the zone, at right angles to those planes. As a check, the sums were repeated with lines of half as many, and with a Fourier series that is smoother from one line to the next, each time with other random shifts. That changes the given tables of Seebeck coefficients and conductivities by 3% or less, with a coefficient's size taken as at least 86 μV/K and at most 500.", "The highest power factor is sought among the dopings of 10¹⁷ to 10²¹ per cm³ that give the coefficient the carriers' own sign, and leave the Fermi level within 0.5 eV of the gap. At 300, 600 and 900 K it is still rising at one of those limits. At 300 K its coefficient is under 100 μV/K in size, so the carriers' own conduction of heat would leave a poor thermoelectric.", "The remaining notes are on the crystal's structure and ground state.", "The crystal's relaxation moved far from the starting structure."]}, "run_times": {"this_property": ["r²SCAN single point, 2 runs (10 atoms): 7 s (49 k-points) and 13 s (196 k-points) on 4 vCPUs (AMD EPYC).", "r²SCAN single point with band energies, 3 runs (10 atoms, 49 k-points): from 7 s (bands at 6 k-points) to 22 s (bands at 42 k-points) on 4 vCPUs (AMD EPYC), summing to 39 s.", "r²SCAN+SOC single point with band energies, 6 runs (10 atoms, 49 k-points): from 15 s (bands at 24 k-points) to 3.3 min (bands at 181 k-points) on 16 vCPUs, summing to 6.6 min.", "BoltzTraP2, band interpolation and Boltzmann transport, 3 runs (10 atoms, 16 bands): from 31 s (311 irreducible k-points) to 1.8 min (611 irreducible k-points) on 4 vCPUs (AMD EPYC), summing to 3.8 min.", "Together these used 2.1 vCPU-hours."]}}